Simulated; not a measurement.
{"formula": "Ti4PtC2", "space_group": "Cmcm", "property": "plasma frequency and Fermi velocity", "method": {"name": "r²SCAN", "program": "The DFT code and BoltzTraP2 26.3.1", "known_error": "In our tests on 28 metals, its plasma frequencies missed the measured ones by 13% in the median and were mostly too high, most of all in the magnets Fe and FeSn, at 1.7 and 2.6 times the measured."}, "notes": ["BoltzTraP2 interpolated the bands from 220 irreducible k-points. The sums over the Fermi surface are at 300 K, without spin–orbit coupling. The plasma frequency is Drude's, unscreened. All electrons are taken to have one mean free path λ, which isn't calculated. Correlations that make electrons heavier are left out."], "structure": {"cell": {"a": 3.114, "b": 10.512, "c": 11.174}, "sites": [["Ti", "4a", 0, 0, 0], ["Ti", "4c", 0, 0.4207, 0.25], ["Ti", "8f", 0, 0.2632, 0.6047], ["Pt", "4c", 0, 0.1087, 0.25], ["C", "8f", 0, 0.3654, 0.0587]], "relaxed_in": "r²SCAN", "starting_structure": "a calculated one from the Alexandria database"}, "values": {"plasma_frequency_eV": 3.47, "rms_fermi_velocity_1e5_m_per_s": 3.62, "resistivity_times_mean_free_path_1e-16_ohm_m2": 15.9, "lowest_plasma_frequency_eV": 1.93, "highest_plasma_frequency_eV": 5.16, "resistivity_times_mean_free_path_along_best_axis_1e-16_ohm_m2": 7.71, "resistivity_times_mean_free_path_along_worst_axis_1e-16_ohm_m2": 38.7}, "ground_state": {"method": "r²SCAN", "program": "dft", "energy_above_hull_meV_per_atom": 54, "magnetic_order": "none"}, "notes_on_the_results": {"notes": ["The plasma frequency is 5.16 eV along a, 2.38 along b and 1.93 along c, with a root mean square of 3.47. On their own k-mesh, these sums have 0.46 states per eV and atom at the Fermi level.", "The resistivity times λ is 7.71 × 10⁻¹⁶ Ω m² along a, 30.1 along b and 38.7 along c, with a harmonic mean of 15.9."]}, "run_times": {"this_property": ["r²SCAN single point with band energies, 3 runs (14 atoms, 324 k-points): from 12 s (bands at 96 k-points) to 17 s (bands at 320 k-points) on 16 vCPUs (AMD EPYC), summing to 41 s.", "BoltzTraP2, band interpolation and Boltzmann transport, 2 runs (14 atoms, 9 bands): 5 s (96 irreducible k-points) and 6 s (220 irreducible k-points) on 4 vCPUs (AMD EPYC).", "Together these used 12 vCPU-minutes."]}}